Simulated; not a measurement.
{"formula": "La2NiPt3As4", "space_group": "P-4m2", "property": "band gap", "method": {"name": "HSE06, without phonons or spin–orbit coupling, but for the values that name the coupling", "program": "dft", "known_error": "In our tests HSE06 closed several narrow gaps, of up to 0.3 eV, and an optical one of 0.75 eV. A zero can also be false where the real crystal has a lower symmetry."}, "values": {"band_gap_eV": 0.0, "band_gap_with_spin_orbit_eV": 0.0}, "structure": {"cell": {"a": 4.436, "c": 9.785}, "sites": [["La", "2g", 0, 0.5, 0.2449], ["Ni", "1a", 0, 0, 0], ["Pt", "1b", 0.5, 0.5, 0], ["Pt", "2g", 0, 0.5, 0.6202], ["As", "1c", 0.5, 0.5, 0.5], ["As", "1d", 0, 0, 0.5], ["As", "2g", 0, 0.5, 0.876]], "relaxed_in": "r²SCAN", "starting_structure": "a calculated one from the Alexandria database"}, "ground_state": {"method": "r²SCAN", "program": "dft", "energy_above_hull_meV_per_atom": 75, "band_gap_eV": 0.0, "band_gap_with_spin_orbit_eV": 0.0, "magnetic_order": "none"}, "notes_on_the_results": {"notes": ["When HSE06 is made self-consistent with spin–orbit coupling, there is still no gap."]}, "run_times": {"this_property": ["HSE06 single point with band energies (10 atoms, 72 k-points, bands at 8 k-points): 41 s on 16 vCPUs (AMD EPYC).", "r²SCAN+SOC single point with band energies (10 atoms, 144 k-points, with a search for the band edges over many further k-points): 27 s on 16 vCPUs (AMD EPYC).", "HSE06+SOC single point with band energies (10 atoms, 72 k-points, bands at 4 k-points): 3.4 min on 32 vCPUs (AMD EPYC).", "Together these used 2.1 vCPU-hours."]}}